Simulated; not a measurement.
{"formula": "ScMg2In", "space_group": "P4/mmm", "property": "relaxed structure and formation energy", "method": {"name": "r²SCAN", "program": "dft", "known_error": "On alloys and other crystals with few anions or none in our tests, it missed measured formation enthalpies by 0.05 eV per atom and volumes by 1.5% on average. Its competing phases and elements may have used one too. Put on one zero, their energies agreed within 0.13 meV per atom in nine of ten, but about one magnetic run in fifty ended in another state."}, "notes": ["A learned potential took the relaxation's first steps, and DFT finished it. No distortion of lower symmetry was looked for, except any that an order of spins or orbitals brings, so the crystal may be unstable against one.", "The hull is built from a list of measured and predicted phases of these elements, in the same method. Most of those were relaxed by a learned potential and then loosely by DFT, which in a few left the potential's cell as it was.", "In our tests the cohesive energies of 22 transition metals missed by 0.4 eV per atom on average, and a compound carries its elements' errors in proportion.", "The states at the Fermi level are averaged over about 0.1 eV.", "Our list of phases has no other structure of this formula, so none was compared."], "structure": {"cell": {"a": 4.368, "c": 4.607}, "sites": [["Sc", "1a", 0, 0, 0], ["Mg", "2e", 0, 0.5, 0.5], ["In", "1c", 0.5, 0.5, 0]], "relaxed_in": "r²SCAN", "before_relaxation": {"source": "a calculated one from the Alexandria database", "space_group": "Pmmm", "cell": {"a": 4.235, "b": 4.51, "c": 4.645}, "sites": [["Sc", "1a", 0, 0, 0], ["Mg", "1d", 0.5, 0, 0.5], ["Mg", "1g", 0, 0.5, 0.5], ["In", "1f", 0.5, 0.5, 0]]}}, "values": {"formation_energy_eV_per_atom": -0.302, "energy_above_hull_meV_per_atom": 0, "cohesive_energy_eV_per_atom": 2.76, "band_gap_eV": 0.0, "states_at_fermi_level_per_eV_per_atom": 0.52, "unenhanced_sommerfeld_coefficient_mJ_per_K2_per_mol_of_atoms": 1.23, "density_g_per_cm3": 3.94, "volume_Å3_per_atom": 21.97, "magnetic_order": "none", "dimensions_of_bonding": 3, "is_polar": false, "nearest_neighbours_Å": {"Mg–Mg": 3.09, "Sc–In": 3.09}, "neighbours": {"Sc": "4 In at 3.09 Å and 8 Mg at 3.17 Å [cuboctahedron]", "Mg": "4 Mg at 3.09 Å, 4 Sc at 3.17 Å and 4 In at 3.17 Å [cuboctahedron]", "In": "4 Sc at 3.09 Å and 8 Mg at 3.17 Å [cuboctahedron]"}, "lowest_mixture_of_other_formulas": [{"formula": "ScMgIn", "space_group": "P6_3/mmc", "share_of_atoms": 0.75, "formation_energy_eV_per_atom": -0.382, "structure_is_from": "Alexandria"}, {"formula": "Mg", "share_of_atoms": 0.25}], "energy_above_that_mixture_meV_per_atom": -15}, "notes_on_the_results": {"notes": ["The crystal's relaxation began in space group Pmmm with 4 atoms in the primitive cell, and ended within 0.03 Å of the higher symmetry of space group P4/mmm.", "The formation energy is relative to hcp Sc (ferromagnetic in r²SCAN, unlike the real metal; the moments lower it by about 40 meV per atom), hcp Mg and tetragonal In.", "The relaxed crystal is itself among the listed phases, one from Alexandria.", "No lower state came from starting with parallel or opposed spins."]}, "run_times": {"relaxation_and_ground_state": ["The learned potential PET-MAD, first guess at the structure, which DFT may not use (4 atoms): 15 s on 4 vCPUs (Intel Xeon).", "r²SCAN single point, 9 runs: from 7 s (4 atoms, 504 k-points, light settings) to 18 s (8 atoms, 252 k-points, spin-polarised, light settings) on 4 vCPUs (AMD EPYC), summing to 1.9 min.", "r²SCAN relaxation, 2 runs (4 atoms): 21 s (384 k-points, 13 steps) and 35 s (2,420 k-points, 7 steps) on 4 vCPUs (AMD EPYC).", "r²SCAN single point with band energies (4 atoms, 490 k-points, bands at 389 k-points): 6 s on 4 vCPUs (AMD EPYC 9R45).", "Together these used 13 vCPU-minutes."]}}